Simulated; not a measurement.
{"formula": "Y2C", "space_group": "R-3m", "property": "optical response and colour of a metal", "method": {"name": "r²SCAN+rVV10", "program": "dft", "known_error": "In our tests on 21 metals, its reflectance near 633 nm missed the measured one by 4 percentage points in the median, but by 19 to 28 in copper, TiN and AuAl₂, and in an earlier test by 38 in VN."}, "notes": ["The spectrum is that of independent particles, without local fields or spin–orbit coupling. The free electrons' damping isn't calculated, but taken as 0.1 eV. The transitions between bands are smeared by 0.1 eV, and their lifetimes, which would smooth peaks and dips, are left out.", "A reflectance is a flat surface's at normal incidence, and the colour is that of its mirror reflection in daylight. They and ε are means over polarisations. The film is free-standing and has that mean ε, and the sunlight is AM1.5G. The sphere is far smaller than the wavelength, and a value for a range is a mean over photon energy. The dip is the lowest clear local minimum from 390 to 750 nm, and its place is only rough.", "These are the figures of the magnetic order that is given, and can change much with that order. The plasma energy and colour can be far off if the moments are false. Local fields would change ε most for light polarised perpendicular to its layers.", "The lowest plasmon is taken as the first energy at which ε₁ rises through zero with an ε₂ under 2, or under 5 if that zero is sharp. The strongest peak of energy loss can lie far higher. Over 8 eV ε₁ often grazes zero, so the plasmon can be many eV wide, and another zero could have counted. Its energy hasn't been tested against measurement."], "caution": "The crystal's structure or ground state is in some doubt; see the notes after the results.", "structure": {"cell": {"a": 3.609, "c": 18.311}, "sites": [["Y", "6c", 0, 0, 0.2601], ["C", "3a", 0, 0, 0]], "relaxed_in": "r²SCAN+rVV10", "starting_structure": "a measured one from the Crystallography Open Database"}, "values": {"unscreened_plasma_energy_of_free_electrons_eV": 2.5, "least_unscreened_plasma_energy_over_polarisations_eV": 1.73, "polarisation_of_plasmon_and_onset": "across c", "lowest_plasmon_eV": 8.51, "interband_onset_eV": null, "reflectance_percent": {"450 nm": 28, "550 nm": 35, "633 nm": 39, "650 nm": 40}, "permittivity_at_633_nm": {"ε1": 3.4, "ε2": 11}, "dip_in_reflectance": {"wavelength_nm": 480, "reflectance_percent": 27}, "interband_ε2": {"0.5 eV": 18, "0.75 eV": 13, "1 eV": 14, "1.25 eV": 8.9, "1.5 eV": 9.9, "2 eV": 10, "3 eV": 6.5, "5 eV": 4.6}, "colour_CIELAB": {"L*": 65, "a*": 3, "b*": 9, "C*": 9}, "sunlight_absorbed_by_an_opaque_piece_percent": 62, "daylight_through_a_10_nm_film_percent": 46, "width_of_hyperbolic_range_eV": 0.0, "absorption_of_a_small_sphere_in_water_um2_per_um3": {"400 to 700 nm": 19, "700 to 1350 nm": 8.8}, "mean_interband_ε2_from_800_to_2500_nm": 12}, "ground_state": {"method": "r²SCAN+rVV10", "program": "dft", "energy_above_hull_meV_per_atom": 0, "magnetic_order": "ferromagnetic"}, "notes_on_the_results": {"notes": ["The free electrons' plasma energy is 2.50 eV (2.8 across c and 1.7 along c). The plasmon is given for light polarised across c, where the crystal conducts best. That polarisation's ε₁ first rises through zero at 0.84 eV, but with an ε₂ of 16 that is too damped to count as a plasmon. The lowest zero that is sharp, or has little loss, is the plasmon at 8.51 eV.", "Up to 8 eV, the mean ε₂ of the transitions between bands has local peaks of 7.5 at 3.3 eV and 7.0 at 6.4 eV. For light polarised across c, the ε₂ of the transitions between bands is already over 1 at 0.3 eV, the lowest energy that is looked at, so no onset is given. A clear window, in which it stays under 1 just above the plasmon, is looked for only where the plasmon lies under 5 eV.", "At 633 nm, depending on the polarisation, it reflects 37% across c and 43% along c, a contrast of 6 points.", "Between 0.5 and 5 eV, a small sphere of it in water absorbs with its most prominent peak at 2.42 eV, where its cross-section for each volume is 22 μm² per μm³ and ε is −0.58 + 7.7i for the polarisation that absorbs most. By 5 eV that cross-section has risen further, to 48. The sphere's plasmon needs ε₁ near −3.5 and a small ε₂.", "From 6.51 eV to 7.39 eV, ε₁ is negative for one polarisation and positive for another, and that is the widest of several such stretches. But to count as hyperbolic it has to be larger in size than ε₂ in both, and no such range is 0.05 eV wide. Within that stretch it comes nearest at 7.16 eV, where ε is 1.0 + 5.8i across c and −1.3 + 7.0i along c.", "The remaining notes are on the crystal's structure and ground state.", "Learned potentials relaxed some other structures of this formula and put them higher, and DFT didn't calculate them, so one may still be lower.", "DFT often gives a metal weak moments that the real one lacks, so this one's may not be real."]}, "run_times": {"this_property": ["r²SCAN+rVV10 single point with independent-particle optics (3 atoms, 2,916 k-points, 31 empty bands, spin-polarised): 58 s on 16 vCPUs (Intel Xeon)."]}}